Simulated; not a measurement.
{"formula": "Sc4Pt3Ge", "space_group": "R-3m", "property": "relaxed structure and formation energy", "method": {"name": "r²SCAN", "program": "our DFT code", "known_error": "On alloys and other crystals with few anions or none in our tests, it missed measured formation enthalpies by 0.05 eV per atom and volumes by 1.5% on average. Its competing phases and elements may have used any of our builds. Put on one zero, their energies agreed within 0.13 meV per atom in nine of ten, but about one magnetic run in fifty ended in another state."}, "notes": ["A learned potential took the relaxation's first steps, and DFT finished it. No distortion of lower symmetry was looked for, except any that an order of spins or orbitals brings, so the crystal may be unstable against one.", "The values with spin–orbit coupling rest on a further run, with no atom moved. All the others leave it out. In our tests on six compounds, our DFT code and VASP differed by 0.01 eV per atom on average in the coupling's effect on the formation energy.", "The hull is built from a list of measured and predicted phases of these elements, in the same method. Most of those were relaxed by a learned potential and then loosely by DFT, which in a few left the potential's cell as it was.", "In our tests the cohesive energies of 22 transition metals missed by 0.4 eV per atom on average, and a compound carries its elements' errors in proportion.", "The states at the Fermi level are averaged over about 0.1 eV.", "A label such as Sc1 counts that element's sites, in the structure's order.", "The formation energy is relative to hcp Sc (ferromagnetic in r²SCAN, unlike the real metal; the moments lower that metal by about 40 meV per Sc atom), fcc Pt and diamond Ge.", "Our list of phases has no other structure of this formula, so none was compared."], "structure": {"cell": {"a": 4.669, "c": 22.881}, "sites": [["Sc", "6c", 0, 0, 0.1224], ["Sc", "6c", 0, 0, 0.3731], ["Pt", "3a", 0, 0, 0], ["Pt", "6c", 0, 0, 0.2456], ["Ge", "3b", 0, 0, 0.5]], "relaxed_in": "r²SCAN", "before_relaxation": {"source": "a calculated one from the Alexandria database", "space_group": "R-3m", "cell": {"a": 4.69, "c": 23.015}, "sites": [["Sc", "6c", 0, 0, 0.1226], ["Sc", "6c", 0, 0, 0.3732], ["Pt", "3a", 0, 0, 0], ["Pt", "6c", 0, 0, 0.2453], ["Ge", "3b", 0, 0, 0.5]]}}, "values": {"formation_energy_eV_per_atom": -1.148, "energy_above_hull_meV_per_atom": 83, "cohesive_energy_eV_per_atom": 5.78, "band_gap_eV": 0.0, "states_at_fermi_level_per_eV_per_atom": 0.59, "unenhanced_sommerfeld_coefficient_mJ_per_K2_per_mol_of_atoms": 1.38, "density_g_per_cm3": 9.66, "volume_Å3_per_atom": 18.0, "magnetic_order": "none", "formation_energy_with_spin_orbit_eV_per_atom": -1.126, "band_gap_with_spin_orbit_eV": 0.0, "states_at_fermi_level_with_spin_orbit_per_eV_per_atom": 0.55, "dimensions_of_bonding": 3, "is_polar": false, "nearest_neighbours_Å": {"Sc–Pt": 2.8, "Sc–Ge": 2.88}, "neighbours": {"Sc1": "5 Pt (1 at 2.80, 3 at 2.81 and 1 at 2.82 Å), 3 Ge at 2.88 Å and 6 Sc (3 at 3.29 and 3 at 3.37 Å)", "Sc2": "7 Pt (3 at 2.84, 3 at 2.91 and 1 at 2.92 Å), 1 Ge at 2.90 Å and 6 Sc (3 at 3.25 and 3 at 3.29 Å)", "Pt1": "8 Sc (2 at 2.80 and 6 at 2.84 Å) [cube]", "Pt2": "8 Sc at 2.81 to 2.92 Å and 3 Ge at 3.24 Å", "Ge": "8 Sc (6 at 2.88 and 2 at 2.90 Å) and 6 Pt at 3.24 Å"}, "shortest_distances_of_other_pairs_Å": {"Pt–Pt": 3.36}, "lowest_mixture_of_other_formulas": [{"formula": "ScPt", "space_group": "Cmcm", "share_of_atoms": 0.5, "formation_energy_eV_per_atom": -1.32, "structure_is_from": "OQMD"}, {"formula": "Sc2PtGe", "space_group": "P2_1/m", "share_of_atoms": 0.5, "formation_energy_eV_per_atom": -1.142, "structure_is_from": "OQMD"}], "energy_above_that_mixture_meV_per_atom": 83}, "notes_on_the_results": {"notes": ["The ScPt in the mixture lies 15 meV per atom below a measured form, which is in space group Pm-3m (COD 1523662).", "No lower state came from starting with parallel spins."]}, "run_times": {"relaxation_and_ground_state": ["The learned potential PET-MAD, first guess at the structure, which DFT may not use (8 atoms): 9 s on 4 vCPUs (Intel Xeon).", "Our DFT code, r²SCAN single point, 5 runs (8 atoms): from 7 s (256 k-points, light settings) to 17 s (784 k-points) on 4 vCPUs (AMD EPYC), summing to 60 s.", "Our DFT code, r²SCAN relaxation (8 atoms, 256 k-points, 4 steps): 18 s on 4 vCPUs (AMD EPYC).", "Our DFT code, r²SCAN single point with band energies (8 atoms, 338 k-points, bands at 154 k-points): 23 s on 4 vCPUs (AMD EPYC).", "Our DFT code, r²SCAN single point with density of states (8 atoms, 108 k-points, 864-point k-mesh for the density of states): 14 s on 4 vCPUs (AMD EPYC).", "Our DFT code, r²SCAN+SOC single point with density of states (8 atoms, 108 k-points, 864-point k-mesh for the density of states): 19 s on 16 vCPUs (AMD EPYC).", "Together these used 13 vCPU-minutes."]}}